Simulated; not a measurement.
{"formula": "Ba2MgRh4Sn3", "space_group": "P-4m2", "property": "electric field gradients and quadrupole couplings", "method": {"name": "r²SCAN", "program": "dft", "known_error": "In our tests on 74 crystals, 83 quadrupole couplings of various elements lay typically 10% from the measured ones, and within 25% four times in five, though small ones can be far off."}, "notes": ["The gradients are for atoms at rest. Vzz is the tensor's principal value of largest size. A coupling is the size of eQVzz/h, for the isotope's tabulated quadrupole moment Q (Stone, IAEA, INDC(NDS)-0833, 2021). A site's number counts its element's sites in the structure's order.", "Spin–orbit coupling is left out, which can move the gradients at and beside Sn. In our tests it moved some heavy elements' by next to nothing, and Bi's in Bi₂Se₃ by over half."], "caution": "Some of these results are doubtful; see the notes after them.", "structure": {"cell": {"a": 4.524, "c": 11.216}, "sites": [["Ba", "2g", 0, 0.5, 0.2515], ["Mg", "1a", 0, 0, 0], ["Rh", "1c", 0.5, 0.5, 0.5], ["Rh", "1d", 0, 0, 0.5], ["Rh", "2g", 0, 0.5, 0.8685], ["Sn", "1b", 0.5, 0.5, 0], ["Sn", "2g", 0, 0.5, 0.6212]], "relaxed_in": "r²SCAN", "starting_structure": "a calculated one from the Alexandria database"}, "values": {"sites": {"Ba": {"Vzz_1e21_V_per_m2": -2.56, "asymmetry": 0.22, "isotope": "137Ba", "quadrupole_coupling_size_MHz": 14.6, "highest_NQR_line_MHz": 7.37}, "Mg": {"Vzz_1e21_V_per_m2": 0.75, "asymmetry": 0.0, "Vzz_axis": "along c", "isotope": "25Mg", "quadrupole_coupling_size_MHz": 3.62, "highest_NQR_line_MHz": 1.09}, "Rh1": {"Vzz_1e21_V_per_m2": 1.09, "asymmetry": 0.0}, "Rh2": {"Vzz_1e21_V_per_m2": 0.93, "asymmetry": 0.0}, "Rh3": {"Vzz_1e21_V_per_m2": -5.44, "asymmetry": 0.91}, "Sn1": {"Vzz_1e21_V_per_m2": -4.05, "asymmetry": 0.0}, "Sn2": {"Vzz_1e21_V_per_m2": -5.93, "asymmetry": 0.01}}}, "ground_state": {"method": "r²SCAN", "program": "dft", "energy_above_hull_meV_per_atom": 61, "magnetic_order": "none"}, "notes_on_the_results": {"notes": ["At Ba, Rh1, Rh2, Rh3, Sn1 and Sn2, a coarser mesh of k-points may change the gradient by up to a quarter, or by 0.04 × 10²¹ V/m² where it is small.", "Where the asymmetry is near 1, Vzz's sign and axis say little."]}, "run_times": {"this_property": ["r²SCAN single point with electric field gradients (10 atoms, 1,620 k-points): 30 s on 16 vCPUs (AMD EPYC).", "r²SCAN single point with electric field gradients (10 atoms, 784 k-points): 56 s on 4 vCPUs (AMD EPYC).", "Together these used 12 vCPU-minutes."]}}